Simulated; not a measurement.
{"formula": "BaPr2Sc2O7", "space_group": "P4_2/mnm", "property": "point defect", "of": {"defect": "Sc vacancy"}, "method": {"name": "HSE06 supercell at one k-point, with the atoms held where r²SCAN left them after a search in PBEsol, and corrected for its size", "program": "VASP 6.6.1, with our DFT code for the band gap and the permittivities, and pydefect 0.10.1 for the correction", "known_error": "This sort of defect wasn't checked systematically, but donors' levels deeper than 0.1 eV were 0.3 eV from measured ones on average, and anion vacancies' 0.5 eV; it binds localised holes less deeply than our study in r²SCAN, by up to 2 eV in the widest gaps."}, "notes": ["Only the nearest neighbours are listed, so longer bonds may be left out.", "The remaining notes are on the crystal's structure and ground state.", "Pr is calculated as trivalent, with its 4f electrons held in the core, so their moment and levels are left out. Its PAW file is pslibrary's, regenerated with an added f projector that was set by agreement with VASP.", "Pr's filled 4f level can really lie above the anions' bands, and narrow the gap greatly.", "The gap in r²SCAN is usually too narrow, unless a real 4f level lies inside it."], "caution": "Some of these results are doubtful; see the notes after them.", "values": {"host_band_gap_eV": 5.18, "stable_charges": [3, 2, 1, -1, -3], "further_charges_may_be_stable": true, "transition_levels": [{"charges": "+3/+2", "above_valence_band_eV": 0.46, "below_conduction_band_eV": 4.72}, {"charges": "+2/+1", "above_valence_band_eV": 0.58, "below_conduction_band_eV": 4.6}, {"charges": "+1/-1", "above_valence_band_eV": 1.35, "below_conduction_band_eV": 3.83}, {"charges": "-1/-3", "above_valence_band_eV": 1.36, "below_conduction_band_eV": 3.82}]}, "structure": {"cell": {"a": 5.812, "c": 20.51}, "sites": [["Ba", "4f", 0.2408, 0.2408, 0], ["Pr", "8j", 0.2278, 0.2278, 0.1836], ["Sc", "8j", 0.2436, 0.2436, 0.3996], ["O", "4e", 0, 0, 0.0939], ["O", "4e", 0, 0, 0.3736], ["O", "4g", 0.283, 0.717, 0], ["O", "8h", 0, 0.5, 0.1116], ["O", "8j", 0.3087, 0.3087, 0.2918]], "relaxed_in": "r²SCAN", "starting_structure": "a calculated one from the Materials Project"}, "ground_state": {"method": "r²SCAN", "program": "our DFT code", "energy_above_hull_meV_per_atom": 0, "magnetic_order_without_4f_moments": "none"}, "notes_on_the_results": {"notes": ["Charges from +3 to −3 were calculated, in a supercell of 192 atoms whose images lie 11.6 Å apart. There, at one mean-value k-point, away from Γ, VASP relaxed 64 defect structures with PBEsol, and then, with r²SCAN, the best at each charge that the defect held. A relaxation stops, often at its first step in the second functional, once it is predicted to gain under 4 meV more in the first or 8 meV in the second, and that gain is counted. One that runs out of steps may have up to 50 meV left. The size correction (after Kumagai and Oba) uses a static permittivity of 21.", "VASP then ran HSE06 on eight of the defect's structures and on the perfect cell, with the atoms held. Those are the states that were stable in r²SCAN or might become so, and the hybrid hasn't tested any other charge. The valence-band top is the perfect cell's highest level, moved by r²SCAN's step from its k-point to the true top, and the gap of 5.2 eV is HSE06's by our DFT code. The 4f electrons of Pr are held in the core, so any band edge, level or trapping that they would bring is left out.", "As the Fermi level rises through the gap, the defect's charge goes from +3 to +2, then +1, then −1, then −3. (+3/+2) lies 0.46 eV above the valence-band top and 4.72 eV below the conduction-band bottom. (+2/+1) lies 0.58 eV above the valence-band top and 4.60 eV below the conduction-band bottom. (+1/−1) lies 1.35 eV above the valence-band top and 3.83 eV below the conduction-band bottom. It takes more than one electron at once, but there the charge 0 lies 0.08 eV higher, so near that a negative U isn't shown. (−1/−3) lies 1.36 eV above the valence-band top and 3.82 eV below the conduction-band bottom. It takes more than one electron at once (negative U), and there the charge −2 lies 0.21 eV higher.", "Counting from the valence-band top, the study from r²SCAN's energies, in the same gap, has (+3/+2) at 0.09 eV; (+2/+1) at 0.83 eV; (+1/−2) at 1.30 eV; (−2/−3) at 1.45 eV. That study's energy at a charge of −2 isn't plain r²SCAN's, whose self-interaction tends to spread a carrier. The trapped hole's energy is taken from its orbital, as calculated in the same structure without that carrier.", "At a charge of −3, its 6 nearest O (at first 2.07 to 2.27 Å away) move about 0.15 Å outwards. At a charge of −1, one O atom nearby moves 1.2 Å, and then has 1 O at 1.51 Å, while one other O atom moves 0.6 Å. At a charge of +1, one O atom nearby moves 1.7 Å towards the site, and then has 2 O at 1.47 Å. At a charge of +2, with one unpaired electron and 64% of the atoms' spin on one O, one O atom nearby moves 1.7 Å towards the site, and then has 2 O at 1.44 Å. At a charge of +3, one O atom nearby moves 1.9 Å, into the empty site, and then has 2 O at 1.37 to 1.64 Å, while one other O atom moves 1.2 Å, and 4 atoms have between them formed 2 O–O bonds of 1.38 Å.", "At a charge of 0, HSE06 leaves a force of 2.2 eV/Å, net of any in the perfect cell, on an atom of a localised state that misses being stable by 0.08 eV, so that state might gain up to some tenths of an eV by relaxing. With self-interaction taken out, the study in r²SCAN traps a hole 1.45 eV from the valence-band top, at a charge of −2. Methods can differ by half an eV or more on such a carrier, even on one structure.", "At a charge of +3 and +1 at least one starting structure didn't settle, or rearranged the whole cell, and is left out. At a charge of −1 or above, the vacancy's holes can bond the anions around it in many ways. So further starting structures brought those anions together, or moved one towards the empty site. The most promising new structures, if any, were also relaxed in r²SCAN, and count where it finds them clearly lower. A still lower one isn't ruled out. A real Pr ion may take a hole itself, and turn tetravalent, so a state or level that has holes on other atoms may not be real.", "The charge +2 is stable by only 0.06 eV, which is within this method's error, so it may not be stable at all. In the study in r²SCAN, the last hole at a charge of +3 is bound hardly more deeply, if at all, than one that traps itself in the perfect crystal, which gains 0.47 eV with its self-interaction avoided. So it may belong or pass to the host, and that charge may not be stable. HSE06 often makes so wide a gap too narrow, by a few tenths of an eV or, in the widest, by over 2 eV, so levels may lie further from one edge or both than is given, and one just inside the true gap may be missed."]}, "run_times": {"this_property": ["Our DFT code, r²SCAN single point (48 atoms, 16 k-points): 26 s on 4 vCPUs (AMD EPYC).", "Our DFT code, HSE06 single point with band energies (48 atoms, 16 k-points, bands at 1 k-point): 3.0 min on 32 vCPUs (Intel Xeon).", "Our DFT code, r²SCAN single point with band energies (48 atoms, 36 k-points, bands at 4 k-points): 16 s on 16 vCPUs (AMD EPYC).", "Our DFT code, r²SCAN DFPT Γ-point phonons, permittivity and Born charges with their ground state (48 atoms, 16 k-points, 16-point k-mesh for the field's response in a reduced basis): 40 min on 16 vCPUs (AMD EPYC).", "pydefect, finite-size charge corrections, 82 runs: 2 to 21 s each on 4 vCPUs, summing to 5.1 min.", "Its runs, timed or not, include those on the perfect crystal, and the semilocal search for the defect's structures."]}}